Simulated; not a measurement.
{"what": "The passage of one Al atom through monolayer 1H-MoS₂ with two S vacancies, one in each face and as close as they can be, at 6% biaxial tension.", "series": ["Metals through monolayer 1H-MoS₂ with two S vacancies, one in each face and as close as they can be, at 6% biaxial tension (the metal changes)", "Al through monolayer 1H-MoS₂ with two S vacancies, one in each face and as close as they can be, under biaxial tension (the strain changes)"], "method": "Plane-wave PAW DFT in our DFT code, with a smooth cutoff about 450 eV, Gaussian smearing of 0.01 eV, a dipole correction and a search for lower electronic states at each minimum and top. Structures, and every value that names no other method, are from r²SCAN+rVV10 on Γ alone, at its own lattice constant. The values of HSE06+rVV10, rev-vdW-DF2, RPBE are single points at those structures, and not their own minima or saddles. HSE06's rVV10 has our DFT code's own fitted damping. RPBE has no dispersion. Each value under energies includes the change that r²SCAN+rVV10 gave on a Γ-centred 3×3 k-mesh. The periodic cell is neutral, with one guest, and the sheet free-standing, with no substrate, metal film or field. Energies are static, with no zero-point or thermal terms, and with collinear spin and no spin–orbit coupling.", "search": "The learned potential PET-MAD-S 1.6 proposed the structures: it dropped the atom on up to ten spots of each face (or of one, where they're alike) and put it at 16 random places in the sheet, all within 2.5 Å of the defect's middle, and relaxed 9 ways through, of which 2 had their minima relaxed in DFT. The minima and tops given here were then relaxed in r²SCAN+rVV10, with every atom free and the cell fixed, the tops by a climbing elastic band. The atom was also dropped into the widest channel in r²SCAN+rVV10 itself. The path is the lowest over all those hops, which may be joined through copies by symmetry. Hops that looked far lower than the highest weren't climbed. No path was tried on which the atom stays behind in place of one of the sheet's, so a lower route may exist. The landings and the path were chosen on the coarser k-mesh. In choosing the deepest minimum, one more within 0.15 eV of the lowest was also compared on the finer one.", "lab_check": "The barriers are unchecked, as we found no measured one for a metal's passage through a known opening. Against related measurements, mostly on supported sheets or bulk crystals, r²SCAN+rVV10 missed two of our marks. Taking a top under the free atom's energy plus 0.3 eV as passable, it gave 4 of 5 reported outcomes (3 of them inferred with DFT's help), but not the only one that was blocked, Au at bilayer silica. For K on graphene it gave a binding 46% (0.46 eV) stronger, and a height just over 7% lower, than those on graphite, against marks of 25% and 7%. It met our marks on 6 bond lengths in graphene's holes (1.2% off on average; 4 are EXAFS fits of N-doped carbon powders) and on adatoms' sites and magnetism (5 of 6 right, but not Co's site).", "known_errors": "The search can miss a lower path or minimum. A second one, with other random starts and twice the effort, moved 5 of 58 random cases' barriers by over 0.1 eV: one down by 0.4 eV (53%), and four up by 8 to 14%. Another learned potential led DFT to a barrier over 0.1 eV lower in 2 of 27 (by 4 to 5%), and to such a deeper minimum in 1 of 28 (by 7% of its binding). Cells about twice as large moved 10 barriers by 0.05 eV on average (1.5% of their mean, but 45% of the smallest), and their binding energies by up to 7%, though the cases that depend most on the k-mesh weren't among them. In 4 cases VASP, on the same structures, differed by up to 0.02 eV in the barrier (at most 8%) and up to 0.13 eV in the binding energy (29% of that one).", "definitions": "A minimum counts if the guest has pulled none of the sheet's atoms from its place and lies within 3.3 Å of the defect's axis, or else only where no other was found. A landing is the lowest such one that an atom dropped from that side relaxed into, which can lie within the sheet, or at which the proposed paths stopped at over 2.1 Å from the middle on that side, if the way from there has the same top. A barrier is the path's top over that landing, so it leaves out the energy to get away again afterwards. The binding energy is the free atom's and the empty sheet's, less that of the deepest minimum that counts, which needn't lie on the path. A height is over the sheet's middle plane, as that lies about the atom. The solid metal is fcc Al.", "empty_sheet": {"cell": "Mo27S52", "unstrained_lattice_constant_A": 3.172, "faces_are_alike": true, "widest_straight_channel_radius_to_the_nuclei_A": 1.88, "cell_moment_muB": {"r²SCAN+rVV10": 0.0, "HSE06+rVV10": 0.0, "rev-vdW-DF2": 0.0, "RPBE": 0.0}, "highest_filled_and_lowest_empty_level_from_the_upper_vacuum_eV": {"r²SCAN+rVV10": [-5.77, -5.45], "HSE06+rVV10": [-6.1, -5.48]}, "about": "This is the lowest form that was found from starts near the plain cut. One whose atoms have hopped to other sites could be lower.", "largest_move_as_the_opening_relaxed_A": 0.12}, "free_atom_moment_muB": {"r²SCAN+rVV10": 1.0, "HSE06+rVV10": 1.0, "rev-vdW-DF2": 1.0, "RPBE": 1.0}, "outcome": "In r²SCAN+rVV10 the opening holds the atom 2.0 eV more tightly than the perfect sheet does, so getting away costs more than passing.", "energies": {"barrier_from_above_eV": {"r²SCAN+rVV10": 0.63, "HSE06+rVV10": 0.38, "rev-vdW-DF2": 1.06, "RPBE": 1.06}, "binding_energy_eV": {"r²SCAN+rVV10": 4.49, "HSE06+rVV10": 5.07, "rev-vdW-DF2": 4.03, "RPBE": 3.38}, "top_over_the_free_atom_eV": {"r²SCAN+rVV10": -3.85, "HSE06+rVV10": -4.74, "rev-vdW-DF2": -2.88, "RPBE": -2.24}, "top_over_the_deepest_minimum_eV": {"r²SCAN+rVV10": 0.64, "HSE06+rVV10": 0.33, "rev-vdW-DF2": 1.15, "RPBE": 1.14}, "deepest_minimum_over_the_solid_metal_eV": {"r²SCAN+rVV10": -0.76}, "top_over_the_solid_metal_eV": {"r²SCAN+rVV10": -0.12}, "deepest_minimum_over_an_adatom_on_the_perfect_sheet_eV": {"r²SCAN+rVV10": -2.03, "HSE06+rVV10": -2.33, "rev-vdW-DF2": -1.72, "RPBE": -1.56}, "top_over_an_adatom_on_the_perfect_sheet_eV": {"r²SCAN+rVV10": -1.38, "HSE06+rVV10": -1.99, "rev-vdW-DF2": -0.57, "RPBE": -0.43}}, "agreement": {"barrier_from_above": "The 4 functionals span 0.68 eV (108% of r²SCAN+rVV10's value), and agree on the sign.", "binding_energy": "The 4 functionals span 1.69 eV (38% of r²SCAN+rVV10's value), and agree on the sign.", "top_over_the_free_atom": "The 4 functionals span 2.50 eV (65% of r²SCAN+rVV10's value), and agree on the sign."}, "rates": {"about": "log₁₀ of the passages a second of an atom at the upper landing, by Arrhenius's law with an assumed, and not calculated, attempt frequency of 10¹³ per second. It leaves out getting away on the far side, and the atom's leaving by easier ways.", "at_100_C": {"r²SCAN+rVV10": 4.5, "HSE06+rVV10": 7.9, "rev-vdW-DF2": -1.3, "RPBE": -1.3, "spread_in_decades": 9.2}, "at_400_C": {"r²SCAN+rVV10": 8.3, "HSE06+rVV10": 10.2, "rev-vdW-DF2": 5.1, "RPBE": 5.1, "spread_in_decades": 5.1}}, "landing_from_above": {"height_A": 1.18, "nearest_neighbours_A": {"Mo": [2.49, 2.49, 2.65]}, "guest_hirshfeld_moment_muB": 0.09, "guest_bader_charge_e": 1.16, "largest_move_of_a_sheet_atom_A": 0.42, "cell_moment_muB": {"r²SCAN+rVV10": 1.0, "HSE06+rVV10": 1.0, "rev-vdW-DF2": 1.0, "RPBE": 1.0}, "highest_filled_and_lowest_empty_level_from_the_upper_vacuum_eV": {"r²SCAN+rVV10": [-5.69, -5.44], "HSE06+rVV10": [-6.0, -5.36]}}, "deepest_minimum": {"height_A": 1.18, "nearest_neighbours_A": {"Mo": [2.52, 2.52, 2.52]}, "guest_hirshfeld_moment_muB": 0.0, "guest_bader_charge_e": 1.31, "largest_move_of_a_sheet_atom_A": 0.37, "cell_moment_muB": {"r²SCAN+rVV10": 1.0, "HSE06+rVV10": 1.0, "rev-vdW-DF2": 1.0, "RPBE": 1.0}, "highest_filled_and_lowest_empty_level_from_the_upper_vacuum_eV": {"r²SCAN+rVV10": [-5.7, -5.56], "HSE06+rVV10": [-5.99, -5.53]}}, "top_of_the_path": {"height_A": 0.0, "nearest_neighbours_A": {"Mo": [2.48, 2.5, 2.5]}, "guest_hirshfeld_moment_muB": 0.06, "guest_bader_charge_e": 1.24, "largest_move_of_a_sheet_atom_A": 0.65, "cell_moment_muB": {"r²SCAN+rVV10": 1.0, "HSE06+rVV10": 1.0, "rev-vdW-DF2": 1.0, "RPBE": 1.0}, "highest_filled_and_lowest_empty_level_from_the_upper_vacuum_eV": {"r²SCAN+rVV10": [-5.72, -5.47], "HSE06+rVV10": [-6.0, -5.44]}, "energy_of_bending_the_sheet_alone_eV": 0.81}, "path": {"about": "From above to below, in r²SCAN+rVV10, without the finer mesh. Energies count from the landing from above, and the images' include the smearing's entropy.", "steps": [{"minimum_eV": 0.0, "height_A": 1.18, "nearest_neighbours_A": {"Mo": [2.49, 2.49, 2.65]}}, {"hop": "climbed", "top_eV": 0.65, "images_height_A": [1.18, 0.73, 0.0, -0.71, -1.18], "images_eV": [0.0, 0.27, 0.65, 0.33, -0.04], "images_cell_moment_muB": [1.0, 1.0, 1.0, 1.0, 1.0]}, {"minimum_eV": 0.0, "height_A": -1.18, "nearest_neighbours_A": {"Mo": [2.49, 2.49, 2.65]}}], "crosses_this_far_from_the_axis_A": 0.0, "higher_paths_tops_eV": [0.75]}, "structures": {"about": "Cartesian positions in Å, from r²SCAN+rVV10, of the guest and of 24 of the sheet's atoms about its way.", "cell": [[15.132, 8.737, 0.0], [-15.132, 8.737, 0.0], [0.0, 0.0, 17.0]], "empty": ["Mo 3.30 -1.90 0.00", "Mo 1.60 0.91 0.00", "S 3.27 0.02 1.50", "S 3.27 0.02 -1.50", "Mo 5.02 0.98 0.00", "Mo -1.61 0.93 0.00", "Mo -3.36 3.86 0.00", "S -1.65 2.82 1.50", "S -1.65 2.82 -1.50", "Mo 0.00 3.81 0.00", "S 1.65 2.81 1.50", "S 1.65 2.81 -1.50", "Mo 3.35 3.85 0.00", "Mo -1.66 -4.83 0.00", "Mo -3.30 -1.90 0.00", "S -1.61 -2.84 1.50", "S -1.61 -2.84 -1.50", "Mo 1.66 -4.83 0.00", "Mo 0.01 -1.84 0.00", "S 1.62 -2.84 1.50", "S 1.62 -2.84 -1.50", "Mo -5.02 0.98 0.00", "S -3.27 0.02 1.50", "S -3.27 0.02 -1.50"], "landing_from_above": ["Al 0.00 0.18 1.18", "Mo 3.39 -1.94 0.01", "Mo 1.97 1.10 -0.04", "S 3.47 0.02 1.52", "S 3.47 -0.03 -1.53", "Mo 5.12 0.96 -0.02", "Mo -1.96 1.10 -0.06", "Mo -3.39 3.94 -0.02", "S -1.76 2.94 1.52", "S -1.71 2.98 -1.52", "Mo 0.00 3.86 0.02", "S 1.75 2.95 1.52", "S 1.72 2.98 -1.51", "Mo 3.39 3.94 -0.01", "Mo -1.72 -4.89 0.01", "Mo -3.39 -1.94 0.01", "S -1.73 -2.97 1.53", "S -1.73 -2.95 -1.50", "Mo 1.72 -4.89 0.01", "Mo 0.00 -2.20 0.03", "S 1.73 -2.96 1.53", "S 1.72 -2.95 -1.50", "Mo -5.12 0.96 -0.02", "S -3.46 0.03 1.51", "S -3.47 -0.04 -1.52"], "deepest_minimum": ["Al 0.00 0.00 1.15", "Mo 3.37 -1.95 0.02", "Mo 1.91 1.10 -0.08", "S 3.41 0.03 1.51", "S 3.44 -0.03 -1.51", "Mo 5.10 0.96 -0.02", "Mo -1.91 1.10 -0.07", "Mo -3.38 3.94 -0.01", "S -1.73 2.94 1.51", "S -1.69 3.00 -1.51", "Mo 0.00 3.90 0.02", "S 1.73 2.94 1.50", "S 1.69 3.00 -1.51", "Mo 3.38 3.94 -0.02", "Mo -1.72 -4.90 -0.01", "Mo -3.37 -1.95 0.02", "S -1.68 -2.97 1.51", "S -1.75 -2.96 -1.51", "Mo 1.72 -4.90 -0.01", "Mo 0.00 -2.20 -0.08", "S 1.68 -2.97 1.51", "S 1.75 -2.96 -1.51", "Mo -5.10 0.96 -0.01", "S -3.41 0.03 1.51", "S -3.44 -0.03 -1.51"], "top_of_the_path": ["Al 0.00 0.01 0.00", "Mo 3.40 -1.96 0.00", "Mo 2.16 1.24 0.00", "S 3.54 -0.01 1.53", "S 3.54 -0.01 -1.53", "Mo 5.18 0.95 0.00", "Mo -2.17 1.24 0.00", "Mo -3.40 4.01 0.00", "S -1.75 3.06 1.54", "S -1.75 3.06 -1.54", "Mo 0.00 3.92 0.00", "S 1.76 3.07 1.53", "S 1.76 3.07 -1.53", "Mo 3.41 4.01 0.00", "Mo -1.77 -4.95 0.00", "Mo -3.40 -1.96 0.00", "S -1.78 -3.05 1.54", "S -1.78 -3.05 -1.54", "Mo 1.77 -4.95 0.00", "Mo -0.01 -2.49 0.00", "S 1.77 -3.04 1.54", "S 1.77 -3.05 -1.54", "Mo -5.18 0.94 0.00", "S -3.54 -0.01 1.54", "S -3.54 -0.01 -1.54"]}, "run_times": ["relaxation with r²SCAN+rVV10 in our DFT code (3 atoms): 6 s on 8 vCPUs (AMD EPYC).", "starting structures, relaxed by the learned potential PET-MAD-S 1.6 (79 atoms): 60 s on 4 vCPUs (AMD EPYC).", "r²SCAN+rVV10 relaxations in our DFT code, with searches for lower electronic states, 19 runs (79 to 80 atoms): 321 to 1,759 s each on 16 vCPUs (AMD EPYC, Intel Xeon).", "a search for resting places and paths, by the learned potential PET-MAD-S 1.6 (80 atoms): 824 s on 8 vCPUs (AMD EPYC).", "r²SCAN+rVV10 climbing elastic band in our DFT code, with a search for lower electronic states at its top, 3 runs (80 atoms): 944 to 1,216 s each on 16 vCPUs (AMD EPYC).", "single points in our DFT code, with searches for lower electronic states, by r²SCAN+rVV10, rev-vdW-DF2, RPBE, 6 runs (1 to 80 atoms): 148 to 1,071 s each on 16 vCPUs (AMD EPYC, Intel Xeon 6975P-C).", "HSE06+rVV10 single point in our DFT code, started from r²SCAN+rVV10's, with searches for lower electronic states, 5 runs (1 to 80 atoms): 21 to 126 s each on one H200.", "single points in our DFT code, with searches for lower electronic states, by r²SCAN+rVV10 (79 atoms): 131 s on 16 vCPUs (AMD EPYC).", "r²SCAN+rVV10 relaxation of the solid metal in our DFT code (1 atoms): 6 s on 8 vCPUs (AMD EPYC)."]}